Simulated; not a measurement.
{"property": "how strain changes a hop's barrier", "host": "zinc-blende BAs", "formula": "BAs", "defect": "an interstitial F", "symbol": "F_i", "method": "Plane-wave PAW DFT, in a supercell of 256 sites with one k-point away from Γ, Gaussian smearing of 0.01 eV and no symmetry, at 0 K and without vibrations, dispersion or spin–orbit coupling. The starts are the lowest form and the highest saddle of the lowest path for long-range travel that a search with elastic bands had found in r²SCAN, without strain and with an older build. r²SCAN relaxed the atoms to 0.005 eV/Å without strain, and to 0.01 at each strain of the series. The saddle, to twice those forces, came from a minimum-mode search that tested its curvature and order once but not its ends, and was mostly followed by relaxations across that mode and our own Newton steps along it. HSE06 and PBEsol each moved the atoms again, without strain. Each method has its own lattice and elastic constants, and its cutoff's middle is 570 eV in r²SCAN, 510 eV in HSE06 and 510 eV in PBEsol. Each relaxed cell was searched for lower electronic states. A strained one starts from the unstrained structure and magnetic order, so another form may come lower under strain. Dipoles come from the stress less the perfect supercell's, averaged over the defect's own symmetry. Charged formation energies have Kumagai and Oba's correction, with r²SCAN's static permittivity and its slope in the strain. Their dipoles take the band edge's own slope, in place of the program's estimated offset. A barrier is a plain difference of energies.", "known_error": "This kind missed its check against measurements. The main methods missed five measured migration volumes, all small, by 93% of their mean size on average. Only one was in a host with a gap, germanium, where r²SCAN has the right sign but over twice the size. No saddle's anisotropy was checked. A migration volume can depend on the supercell's size, mostly in oxides and Ge. In r²SCAN a larger supercell changed 13 of 77 migration volumes by over 10% and 0.5 Å³, with a median of 19% among those. Ten of them were among the 32 in oxides, and two among the five in Ge.", "definitions": "Strain and stress are positive in tension. The conventional cell's a lies along x and its b in the plane of x and y, and tensors are listed as xx, yy, zz, yz, xz and xy. The elastic dipole is minus the formation energy's slope in the strain, with the atoms' chemical potentials fixed. The relaxation volume is that energy's slope in the pressure, where 1 Å³ is 6.24 meV/GPa. It's the crystal's change of volume at a fixed number of sites. An atom's listed neighbours are only its nearest, and may leave out bonds that are over about a tenth longer. A charged defect's values depend on where its electrons go, and have the Fermi level tied to the valence band's top unless they name the conduction band. Where a strain splits either edge, dipoles and slopes take its mean. The barrier is the saddle's energy over the lowest form's, which needn't lie beside it, and leaves out the defect's formation. The migration dipole is the saddle's less the mean over the lowest form's orientations, and a positive migration volume means that pressure raises the barrier. Under biaxial strain the crystal is a film on the named plane with a free face, and under uniaxial stress a bar along the named direction with free sides, both by linear elasticity. Slopes are for the printed orientation under each equivalent plane or direction. The series takes at each sign the one that lowers the energy most, as if the defect could turn, and does so for the form and the saddle separately, so it gives the easiest copy of this hop, which needn't be enough for long-range travel. The barrier's slopes hold only while a strain splits the lowest form's orientations by less than kT.", "notes": ["Another form lay within 0.15 eV of the lowest, and could fall below it under strain.", "Another path's top lay within 0.15 eV of this saddle, and could come lower under strain.", "This charge needn't be the stable one at a given Fermi level."], "host_crystal": {"space_group": "F-43m", "a_b_c_Å": {"r²SCAN": [4.784, 4.784, 4.784], "HSE06": [4.771, 4.771, 4.771], "PBEsol": [4.767, 4.767, 4.767]}, "volume_per_atom_Å3": {"r²SCAN": 13.69, "HSE06": 13.58, "PBEsol": 13.54}, "bulk_modulus_GPa": {"r²SCAN": 141, "HSE06": 146, "PBEsol": 140}, "elastic_constants_in_r²SCAN_GPa": {"C11": 289, "C12": 66, "C44": 157}, "band_gap_eV": {"r²SCAN": 1.38, "HSE06": 1.82, "PBEsol": 1.08}, "gap_under_pressure_meV_per_GPa": {"r²SCAN": -7.1, "HSE06": -6.6, "PBEsol": -7.0}}, "lowest_form": {"charge": -1, "net_spin_μB": 0, "structure_in_r²SCAN": {"point_group_within_0.04_Å": "-43m", "in_words": "One F lies between the sites, with 4 As at 2.13 Å and 6 B at 2.45 Å.", "nearest_atoms_Å": ["F 0.00 0.00 0.00", "As -1.23 -1.23 -1.23", "As 1.23 1.23 -1.23", "As 1.23 -1.23 1.23", "As -1.23 1.23 1.23", "B 0.00 0.00 2.45", "B 0.00 0.00 -2.45", "B 0.00 -2.45 0.00", "B 2.45 0.00 0.00", "B -2.45 0.00 0.00", "B 0.00 2.45 0.00"]}, "Bader_charges_and_volumes_in_r²SCAN": "F -0.84 e and 8.3 Å³; the perfect host's As -0.22 e and 18.7 Å³; the perfect host's B +0.22 e and 8.7 Å³", "elastic_dipole_eV": {"r²SCAN": [9.3, 9.3, 9.3, 0.0, 0.0, 0.0], "HSE06": [9.4, 9.4, 9.4, 0.0, 0.0, 0.0], "PBEsol": [9.2, 9.2, 9.2, 0.0, 0.0, 0.0]}, "relaxation_volume_Å3": {"r²SCAN": 10.6, "HSE06": 10.3, "PBEsol": 10.4}, "relaxation_volume_with_the_Fermi_level_at_the_conduction_band_Å3": {"r²SCAN": 11.7, "HSE06": 11.4, "PBEsol": 11.6}}, "saddle": {"charge": -1, "net_spin_μB": 0, "structure_in_r²SCAN": {"point_group_within_0.04_Å": "m", "in_words": "One F lies between the sites, with 1 B at 1.42 Å. The host's other largest moves are B by 0.45 Å and As by 0.41 Å.", "nearest_atoms_Å": ["F 0.00 0.00 0.00", "B -0.23 0.99 -0.99", "As -2.20 -0.47 0.47"]}, "Bader_charges_and_volumes_in_r²SCAN": "F -0.92 e and 9.1 Å³", "elastic_dipole_eV": {"r²SCAN": [17.3, 9.9, 9.9, -0.6, -10.8, 10.8], "HSE06": [17.5, 9.9, 9.9, -0.6, -11.0, 11.0], "PBEsol": [15.8, 9.3, 9.3, -0.5, -9.9, 9.9]}, "relaxation_volume_Å3": {"r²SCAN": 14.1, "HSE06": 13.7, "PBEsol": 13.1}, "relaxation_volume_with_the_Fermi_level_at_the_conduction_band_Å3": {"r²SCAN": 15.3, "HSE06": 14.8, "PBEsol": 14.3}}, "hop": {"largest_moves_between_its_ends": "F by (-1.9, 0.9, -0.5) Å and As by (-0.5, -0.6, 0.6) Å", "barrier_eV": {"r²SCAN": 0.84, "HSE06": 0.9, "PBEsol": 0.74}, "migration_dipole_eV": {"r²SCAN": [8.0, 0.6, 0.6, -0.6, -10.8, 10.8], "HSE06": [8.1, 0.6, 0.6, -0.6, -11.0, 11.0], "PBEsol": [6.7, 0.2, 0.2, -0.5, -9.9, 9.9]}, "migration_volume_Å3": {"r²SCAN": 3.5, "HSE06": 3.4, "PBEsol": 2.7}, "slopes_of_the_barrier": {"meV_per_%_of_biaxial_strain": {"(0 0 1), (0 1 0)": {"r²SCAN": -84, "HSE06": -84, "PBEsol": -68}, "(1 0 0)": {"r²SCAN": 25, "HSE06": 27, "PBEsol": 31}}, "meV_per_%_of_strain_under_uniaxial_stress": {"[1 1 0], [1 0 -1]": {"r²SCAN": -151, "HSE06": -154, "PBEsol": -135}, "[1 -1 0], [1 0 1]": {"r²SCAN": 69, "HSE06": 71, "PBEsol": 68}, "[0 1 1]": {"r²SCAN": 18, "HSE06": 19, "PBEsol": 20}, "[0 1 -1]": {"r²SCAN": 6, "HSE06": 8, "PBEsol": 10}}}, "classical_rates_with_an_assumed_prefactor_of_1e13_per_s": {"at_400_°C": {"log10_of_hops_per_s": {"r²SCAN": 6.7, "HSE06": 6.3, "PBEsol": 7.5}, "factor_at_1_GPa_of_pressure": {"r²SCAN": 0.68, "HSE06": 0.69, "PBEsol": 0.75}, "range_of_the_methods_in_decades": 1.2}}}, "agreement_of_the_methods": "Each of the defect's volumes and slopes has 3 methods. Of the 11 that aren't close to zero, they agree on every sign, and their range is a median 10% of the largest size.", "series_in_r²SCAN": {"hydrostatic_pressure": {"volume_change_%": [-1.5, 0.0, 1.5], "pressure_GPa": [2.18, 0.0, -2.04], "lowest_form": {"mean_distance_from_F_to_its_4_nearest_As_Å": [2.126, 2.134, 2.141]}, "saddle": {"mean_distance_from_F_to_its_1_nearest_B_Å": [1.425, 1.424, 1.423]}, "barrier_eV": [0.881, 0.835, 0.788]}, "biaxial_strain_on_(0 0 1)_unless_another_is_named": {"strain_%": [-2.0, -1.0, 0.0, 1.0, 2.0], "stress_GPa": [-7.02, -3.38, 0.0, 3.12, 6.01], "volume_change_per_unit_strain": 1.54, "lowest_form": {"mean_distance_from_F_to_its_4_nearest_As_Å": [2.117, 2.125, 2.134, 2.143, 2.152]}, "saddle": {"plane": ["(1 0 0)", "(1 0 0)", null, "(0 0 1)", "(0 0 1)"], "mean_distance_from_F_to_its_1_nearest_B_Å": [1.435, 1.428, 1.424, 1.428, 1.434]}, "barrier_eV": [0.778, 0.808, 0.835, 0.746, 0.651]}, "uniaxial_stress_along_[1 1 0]_unless_another_is_named": {"strain_%": [-1.0, 0.0, 1.0], "stress_GPa": [-3.29, 0.0, 3.1], "volume_change_per_unit_strain": 0.76, "lowest_form": {"mean_distance_from_F_to_its_4_nearest_As_Å": [2.13, 2.134, 2.138]}, "saddle": {"direction": ["[1 -1 0]", null, "[1 1 0]"], "mean_distance_from_F_to_its_1_nearest_B_Å": [1.427, 1.424, 1.431]}, "barrier_eV": [0.766, 0.835, 0.679]}}, "run_times": ["r²SCAN relaxation and search for lower states of the perfect supercell, in the DFT code (256 atoms): 246 s on 32 vCPUs (AMD EPYC).", "r²SCAN relaxation and search for lower states, in the DFT code (257 atoms): 260 s on 32 vCPUs (AMD EPYC).", "r²SCAN relaxations and searches for lower states under strain of the perfect supercell, in the DFT code, 5 runs (256 atoms): 313 to 777 s each on 32 vCPUs (AMD EPYC).", "r²SCAN relaxations and searches for lower states under strain, in the DFT code (257 atoms): 919 s on 32 vCPUs (AMD EPYC).", "r²SCAN saddle search and search for lower states, in the DFT code (257 atoms): 1,201 s on 32 vCPUs (Intel Xeon).", "r²SCAN saddle searches and searches for lower states under strain, in the DFT code (257 atoms): 2,794 s on 32 vCPUs (Intel Xeon).", "HSE06 relaxation and search for lower states of the perfect supercell, in the DFT code (256 atoms): 62 s on one H200.", "HSE06 relaxation and search for lower states, in the DFT code (257 atoms): 56 s on one H200.", "HSE06 saddle search and search for lower states, in the DFT code (257 atoms): 70 s on one H200.", "PBEsol relaxation and search for lower states of the perfect supercell, in the DFT code (256 atoms): 235 s on 16 vCPUs (AMD EPYC).", "PBEsol relaxation and search for lower states, in the DFT code (257 atoms): 237 s on 16 vCPUs (Intel Xeon).", "PBEsol saddle search and search for lower states, in the DFT code (257 atoms): 388 s on 16 vCPUs (Intel Xeon)."]}